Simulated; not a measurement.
{"formula": "Cs2EuMgSb2", "space_group": "P-4m2", "property": "effective masses", "method": {"name": "r²SCAN+rVV10 without spin–orbit coupling or phonons, as the bare bands' conductivity masses, averaged over each edge's carriers at 300 K", "program": "The DFT code and BoltzTraP2 26.3.1", "known_error": "We have no test on magnets or on bands as narrow as its holes', whose masses depend strongly on the functional, and whose real carriers often hop as small polarons."}, "notes": ["A carrier's mass is the harmonic mean over directions.", "The distance to the next band is the least at one k-point, among the states within 0.1 eV of the edge.", "The moments are held in their order, which a real crystal may have lost at 300 K. Another order, even of nearly the same energy, can halve or double a heavy mass.", "Values are capped at 50 mₑ. A heavier mass is only rough, and the interpolation's noise can make it far too light.", "r²SCAN+rVV10 puts europium's filled 4f states too high, so the holes here may be theirs where a real crystal's aren't.", "The remaining notes are on the crystal's structure and ground state.", "r²SCAN can make the volume of a compound of divalent Eu 5% too small.", "r²SCAN puts europium's filled 4f states too high, so the real gap may be much wider than r²SCAN's.", "The ground state's two gaps alone don't show whether spin–orbit coupling has inverted the bands.", "With spin–orbit coupling a gap in r²SCAN+rVV10 is usually too narrow, unless the bands are inverted, so it needn't be nearer the real one than the gap without.", "r²SCAN+rVV10 can choose the wrong magnetic order, or give one to a crystal that really has none."], "caution": "Some of these results are doubtful; see the notes after them.", "structure": {"cell": {"a": 5.225, "c": 8.867}, "sites": [["Cs", "2g", 0, 0.5, 0.3622], ["Eu", "1a", 0, 0, 0], ["Mg", "1b", 0.5, 0.5, 0], ["Sb", "2g", 0, 0.5, 0.8088]], "relaxed_in": "r²SCAN+rVV10", "starting_structure": "a calculated one from the Open Quantum Materials Database"}, "values": {"electron_mass_mₑ": 0.36, "electron_masses_by_direction_mₑ": {"in the ab plane": 0.3, "along c": 0.61}, "electron_density_of_states_mass_mₑ": 0.38, "effective_density_of_conduction_states_at_300_K_per_cm3": 5.8e+18, "distance_to_the_next_conduction_band_of_its_spin_eV": 0.35, "hole_mass_mₑ": "over 50", "hole_masses_by_direction_mₑ": {"in the ab plane": "over 50", "along c": "over 50"}, "hole_density_of_states_mass_mₑ": 47, "effective_density_of_valence_states_at_300_K_per_cm3": 8.1e+21, "distance_to_the_next_valence_band_of_its_spin_eV": 0.0}, "ground_state": {"method": "r²SCAN+rVV10", "program": "dft", "energy_above_hull_meV_per_atom": 10, "magnetic_order": "antiferromagnetic"}, "notes_on_the_results": {"notes": ["Spin–orbit coupling, which is left out, takes much of r²SCAN+rVV10's gap, so the real masses may be far from these, and even several times lighter.", "Holes: 170 mₑ in the ab plane and 310 along c, with a harmonic mean of 200. Their density-of-states mass, with all bands and valleys, is 47.2 mₑ. At the edge's own wavevector, the next band of its spin lies 0.03 eV lower. Among the states within 0.1 eV of the edge, that vertical distance falls to zero.", "The gap of these bands, 0.29 eV, is well under HSE06's, 1.54, so their edges may be other states than the real ones, or have other shapes.", "The magnetic cell is twice as large as the crystal's primitive cell. That folds the bands, so the next band can be the same one, brought from another wavevector.", "A check of the slopes at some points suggests that the interpolation makes the holes about 9% too heavy."]}, "run_times": {"this_property": ["r²SCAN+rVV10 single point with band energies, 7 runs (12 atoms, 96 k-points, spin-polarised): from 13 s (bands at 1 k-point) to 2.8 min (bands at 320 k-points) on 16 vCPUs (Intel Xeon), summing to 7.5 min.", "BoltzTraP2, band interpolation and Boltzmann transport (12 atoms, 22 bands, 136 irreducible k-points): 7 s on 4 vCPUs (Intel Xeon).", "Together these used 2.0 vCPU-hours."]}}